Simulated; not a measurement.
{"series": "A free film of polar orthorhombic (Pca2₁) Hf0.5Zr0.5O2 with (101) faces, 4 layers of cations thick, at its crystal's own lattice", "what_changes": "what cancels the polarisation's bound charge", "about": "These values are gathered from the members' own records, and the series may have further members that aren't given here. A pair of members is compared in the methods that have both. The methods disagree on it if two put it in opposite orders, each by more than any stated margin, and it's otherwise too close to tell if one is within that margin. Signs are counted likewise. A percentage is null where the mean size is within the margin. Agreement between methods doesn't show that they're right.", "quantities": [{"quantity": "the film's gap, in eV", "methods_and_checks": [{"for": ["nothing"], "about": "Single points, in VASP unless another code is named, on r²SCAN+rVV10 structures that the learned potential PET-MAD searched, at 0 K with static nuclei. One-shot HSE06 is HSE06's energy and levels on r²SCAN+rVV10's orbitals, without self-consistency. The crystals' ionisation energies in HSE06, one-shot or self-consistent, against 9 from photoemission on oxides and GaN: 7% off on average (our mark is 10%), and 3 are too large in size; the changes between them are 71% off (mark 50%), and 24 of 27 go the right way. This missed our marks. A search with twice the effort, from another seed, found a lower form, by over 0.02 J/m², in 0 of 40 bare films that keep their phase. The largest gain was 0.00 J/m², or 0% of their mean surface energy. The records give the forms so found, but a film with no such start may have missed as much. One-shot gaps are wider than self-consistent ones by 10% in TiO2, 32% in CeO2, and within 5% of them in our other compounds that had both."}, {"for": ["1 × (F⁻ added on the polarisation's positive face and O replaced by F on its negative one)"], "about": "Single points, in VASP unless another code is named, on r²SCAN+rVV10 structures that the learned potential PET-MAD searched, at 0 K with static nuclei. One-shot HSE06 is HSE06's energy and levels on r²SCAN+rVV10's orbitals, without self-consistency. The crystals' ionisation energies in HSE06, one-shot or self-consistent, against 9 from photoemission on oxides and GaN: 7% off on average (our mark is 10%), and 3 are too large in size; the changes between them are 71% off (mark 50%), and 24 of 27 go the right way. This missed our marks. A search with twice the effort, from another seed, found a lower form, by over 0.02 J/m², in 3 of 34 films with an ending or moved ions that keep their phase. The largest gain was 0.09 J/m², or 8% of their mean surface energy. The records give the forms so found, but a film with no such start may have missed as much. One-shot gaps are wider than self-consistent ones by 10% in TiO2, 32% in CeO2, and within 5% of them in our other compounds that had both."}, {"for": ["1 × (OH⁻ added on the polarisation's positive face and H⁺ added on its negative one)"], "about": "Single points, in VASP unless another code is named, on r²SCAN+rVV10 structures that the learned potential PET-MAD searched, at 0 K with static nuclei. One-shot HSE06 is HSE06's energy and levels on r²SCAN+rVV10's orbitals, without self-consistency. The crystals' ionisation energies in HSE06, one-shot or self-consistent, against 9 from photoemission on oxides and GaN: 7% off on average (our mark is 10%), and 3 are too large in size; the changes between them are 71% off (mark 50%), and 24 of 27 go the right way. This missed our marks. A search with twice the effort, from another seed, found a lower form, by over 0.02 J/m², in 3 of 34 films with an ending or moved ions that keep their phase. The largest gain was 0.09 J/m², or 8% of their mean surface energy. The records give the forms so found, but a film with no such start may have missed as much. With hydrogen on the faces, the levels depend on which of several nearly tied arrangements is lowest. In 33 of our first 94 watered films with several forms, those within 0.1 eV of each other differed by over 0.5 eV in the vacuum's step, and by up to 1.9 eV, or 30% of an ionisation energy. One-shot gaps are wider than self-consistent ones by 10% in TiO2, 32% in CeO2, and within 5% of them in our other compounds that had both."}], "members": [{"member": "nothing", "note": "A film that we count as having left this phase is 0.17 J/m² lower in r²SCAN+rVV10. Its faces have over 11 μC/cm² of uncancelled charge. Any faces with which it leaves its phase are passed over, so its faces needn't be those that it has at other thicknesses.", "r²SCAN+rVV10": 3.46, "one-shot HSE06": 4.57, "HSE06": 4.38}, {"member": "1 × (F⁻ added on the polarisation's positive face and O replaced by F on its negative one)", "note": "The bare film that its change counts from is only metastable, 0.17 J/m² over one that has left the phase, in r²SCAN+rVV10. Its polar shift is only rough, and can be off by up to 40% of the crystal's. It's taken from its middle cations' bonded anions alone, as the film is too thin or too rearranged for their whole cages.", "r²SCAN+rVV10": 4.26, "one-shot HSE06": 5.46, "HSE06": 5.36}, {"member": "1 × (OH⁻ added on the polarisation's positive face and H⁺ added on its negative one)", "note": "The bare film that its change counts from is only metastable, 0.17 J/m² over one that has left the phase, in r²SCAN+rVV10.", "r²SCAN+rVV10": 4.34, "one-shot HSE06": 5.55, "HSE06": 5.44}], "agreement": {"margin": 0.05, "all methods": {"on_each_member's_sign": {"agree": 3, "disagree": 0}, "on_each_pair's_order": {"agree": 3, "disagree": 0}}, "one-shot HSE06 against r²SCAN+rVV10": {"on_each_member's_sign": {"agree": 3, "disagree": 0}, "on_each_pair's_order": {"agree": 3, "disagree": 0}, "mean_difference": 1.17, "mean_absolute_difference_as_percent_of_the_mean_size": 29.2, "mean_absolute_difference_in_changes_between_members_as_percent_of_their_mean_size": 11.4}, "HSE06 against r²SCAN+rVV10": {"on_each_member's_sign": {"agree": 3, "disagree": 0}, "on_each_pair's_order": {"agree": 3, "disagree": 0}, "mean_difference": 1.04, "mean_absolute_difference_as_percent_of_the_mean_size": 25.9, "mean_absolute_difference_in_changes_between_members_as_percent_of_their_mean_size": 20.5}}}, {"quantity": "the crystal's ionisation energy through the film's faces, as their mean, in eV", "methods_and_checks": [{"for": ["nothing"], "about": "Single points, in VASP unless another code is named, on r²SCAN+rVV10 structures that the learned potential PET-MAD searched, at 0 K with static nuclei. One-shot HSE06 is HSE06's energy and levels on r²SCAN+rVV10's orbitals, without self-consistency. The crystals' ionisation energies in HSE06, one-shot or self-consistent, against 9 from photoemission on oxides and GaN: 7% off on average (our mark is 10%), and 3 are too large in size; the changes between them are 71% off (mark 50%), and 24 of 27 go the right way. This missed our marks. A search with twice the effort, from another seed, found a lower form, by over 0.02 J/m², in 0 of 40 bare films that keep their phase. The largest gain was 0.00 J/m², or 0% of their mean surface energy. The records give the forms so found, but a film with no such start may have missed as much. One-shot gaps are wider than self-consistent ones by 10% in TiO2, 32% in CeO2, and within 5% of them in our other compounds that had both."}, {"for": ["1 × (F⁻ added on the polarisation's positive face and O replaced by F on its negative one)"], "about": "Single points, in VASP unless another code is named, on r²SCAN+rVV10 structures that the learned potential PET-MAD searched, at 0 K with static nuclei. One-shot HSE06 is HSE06's energy and levels on r²SCAN+rVV10's orbitals, without self-consistency. The crystals' ionisation energies in HSE06, one-shot or self-consistent, against 9 from photoemission on oxides and GaN: 7% off on average (our mark is 10%), and 3 are too large in size; the changes between them are 71% off (mark 50%), and 24 of 27 go the right way. This missed our marks. A search with twice the effort, from another seed, found a lower form, by over 0.02 J/m², in 3 of 34 films with an ending or moved ions that keep their phase. The largest gain was 0.09 J/m², or 8% of their mean surface energy. The records give the forms so found, but a film with no such start may have missed as much. One-shot gaps are wider than self-consistent ones by 10% in TiO2, 32% in CeO2, and within 5% of them in our other compounds that had both."}, {"for": ["1 × (OH⁻ added on the polarisation's positive face and H⁺ added on its negative one)"], "about": "Single points, in VASP unless another code is named, on r²SCAN+rVV10 structures that the learned potential PET-MAD searched, at 0 K with static nuclei. One-shot HSE06 is HSE06's energy and levels on r²SCAN+rVV10's orbitals, without self-consistency. The crystals' ionisation energies in HSE06, one-shot or self-consistent, against 9 from photoemission on oxides and GaN: 7% off on average (our mark is 10%), and 3 are too large in size; the changes between them are 71% off (mark 50%), and 24 of 27 go the right way. This missed our marks. A search with twice the effort, from another seed, found a lower form, by over 0.02 J/m², in 3 of 34 films with an ending or moved ions that keep their phase. The largest gain was 0.09 J/m², or 8% of their mean surface energy. The records give the forms so found, but a film with no such start may have missed as much. With hydrogen on the faces, the levels depend on which of several nearly tied arrangements is lowest. In 33 of our first 94 watered films with several forms, those within 0.1 eV of each other differed by over 0.5 eV in the vacuum's step, and by up to 1.9 eV, or 30% of an ionisation energy. One-shot gaps are wider than self-consistent ones by 10% in TiO2, 32% in CeO2, and within 5% of them in our other compounds that had both."}], "members": [{"member": "nothing", "note": "A film that we count as having left this phase is 0.17 J/m² lower in r²SCAN+rVV10. Its faces have over 11 μC/cm² of uncancelled charge. Any faces with which it leaves its phase are passed over, so its faces needn't be those that it has at other thicknesses."}, {"member": "1 × (F⁻ added on the polarisation's positive face and O replaced by F on its negative one)", "note": "The bare film that its change counts from is only metastable, 0.17 J/m² over one that has left the phase, in r²SCAN+rVV10. Its polar shift is only rough, and can be off by up to 40% of the crystal's. It's taken from its middle cations' bonded anions alone, as the film is too thin or too rearranged for their whole cages.", "r²SCAN+rVV10": 7.68, "one-shot HSE06": 8.43, "HSE06": 8.42}, {"member": "1 × (OH⁻ added on the polarisation's positive face and H⁺ added on its negative one)", "note": "The bare film that its change counts from is only metastable, 0.17 J/m² over one that has left the phase, in r²SCAN+rVV10.", "r²SCAN+rVV10": 6.47, "one-shot HSE06": 7.22, "HSE06": 7.17}], "agreement": {"margin": 0.05, "all methods": {"on_each_member's_sign": {"agree": 2, "disagree": 0}, "on_each_pair's_order": {"agree": 1, "disagree": 0}}, "one-shot HSE06 against r²SCAN+rVV10": {"on_each_member's_sign": {"agree": 2, "disagree": 0}, "on_each_pair's_order": {"agree": 1, "disagree": 0}, "mean_difference": 0.75, "mean_absolute_difference_as_percent_of_the_mean_size": 10.6, "mean_absolute_difference_in_changes_between_members_as_percent_of_their_mean_size": 0.0}, "HSE06 against r²SCAN+rVV10": {"on_each_member's_sign": {"agree": 2, "disagree": 0}, "on_each_pair's_order": {"agree": 1, "disagree": 0}, "mean_difference": 0.72, "mean_absolute_difference_as_percent_of_the_mean_size": 10.2, "mean_absolute_difference_in_changes_between_members_as_percent_of_their_mean_size": 3.3}}}, {"quantity": "the mean surface stress, in N/m", "methods_and_checks": [{"for": ["nothing"], "about": "Single points, in VASP unless another code is named, on r²SCAN+rVV10 structures that the learned potential PET-MAD searched, at 0 K with static nuclei. One-shot HSE06 is HSE06's energy and levels on r²SCAN+rVV10's orbitals, without self-consistency. It hasn't been checked against measurements. A search with twice the effort, from another seed, found a lower form, by over 0.02 J/m², in 0 of 40 bare films that keep their phase. The largest gain was 0.00 J/m², or 0% of their mean surface energy. The records give the forms so found, but a film with no such start may have missed as much."}, {"for": ["1 × (F⁻ added on the polarisation's positive face and O replaced by F on its negative one)", "1 × (OH⁻ added on the polarisation's positive face and H⁺ added on its negative one)"], "about": "Single points, in VASP unless another code is named, on r²SCAN+rVV10 structures that the learned potential PET-MAD searched, at 0 K with static nuclei. One-shot HSE06 is HSE06's energy and levels on r²SCAN+rVV10's orbitals, without self-consistency. It hasn't been checked against measurements. A search with twice the effort, from another seed, found a lower form, by over 0.02 J/m², in 3 of 34 films with an ending or moved ions that keep their phase. The largest gain was 0.09 J/m², or 8% of their mean surface energy. The records give the forms so found, but a film with no such start may have missed as much."}], "members": [{"member": "nothing", "note": "A film that we count as having left this phase is 0.17 J/m² lower in r²SCAN+rVV10. Its faces have over 11 μC/cm² of uncancelled charge. Any faces with which it leaves its phase are passed over, so its faces needn't be those that it has at other thicknesses."}, {"member": "1 × (F⁻ added on the polarisation's positive face and O replaced by F on its negative one)", "note": "The bare film that its change counts from is only metastable, 0.17 J/m² over one that has left the phase, in r²SCAN+rVV10. Its polar shift is only rough, and can be off by up to 40% of the crystal's. It's taken from its middle cations' bonded anions alone, as the film is too thin or too rearranged for their whole cages.", "r²SCAN+rVV10": 0.99}, {"member": "1 × (OH⁻ added on the polarisation's positive face and H⁺ added on its negative one)", "note": "The bare film that its change counts from is only metastable, 0.17 J/m² over one that has left the phase, in r²SCAN+rVV10.", "r²SCAN+rVV10": 2.54}]}, {"quantity": "the vacuum's level beside the polarisation's negative face, over that beside its positive one, in eV", "methods_and_checks": [{"for": ["nothing"], "about": "Single points, in VASP unless another code is named, on r²SCAN+rVV10 structures that the learned potential PET-MAD searched, at 0 K with static nuclei. One-shot HSE06 is HSE06's energy and levels on r²SCAN+rVV10's orbitals, without self-consistency. It hasn't been checked against measurements. A search with twice the effort, from another seed, found a lower form, by over 0.02 J/m², in 0 of 40 bare films that keep their phase. The largest gain was 0.00 J/m², or 0% of their mean surface energy. The records give the forms so found, but a film with no such start may have missed as much."}, {"for": ["1 × (F⁻ added on the polarisation's positive face and O replaced by F on its negative one)"], "about": "Single points, in VASP unless another code is named, on r²SCAN+rVV10 structures that the learned potential PET-MAD searched, at 0 K with static nuclei. One-shot HSE06 is HSE06's energy and levels on r²SCAN+rVV10's orbitals, without self-consistency. It hasn't been checked against measurements. A search with twice the effort, from another seed, found a lower form, by over 0.02 J/m², in 3 of 34 films with an ending or moved ions that keep their phase. The largest gain was 0.09 J/m², or 8% of their mean surface energy. The records give the forms so found, but a film with no such start may have missed as much."}, {"for": ["1 × (OH⁻ added on the polarisation's positive face and H⁺ added on its negative one)"], "about": "Single points, in VASP unless another code is named, on r²SCAN+rVV10 structures that the learned potential PET-MAD searched, at 0 K with static nuclei. One-shot HSE06 is HSE06's energy and levels on r²SCAN+rVV10's orbitals, without self-consistency. It hasn't been checked against measurements. A search with twice the effort, from another seed, found a lower form, by over 0.02 J/m², in 3 of 34 films with an ending or moved ions that keep their phase. The largest gain was 0.09 J/m², or 8% of their mean surface energy. The records give the forms so found, but a film with no such start may have missed as much. With hydrogen on the faces, the levels depend on which of several nearly tied arrangements is lowest. In 33 of our first 94 watered films with several forms, those within 0.1 eV of each other differed by over 0.5 eV in the vacuum's step, and by up to 1.9 eV, or 30% of an ionisation energy."}], "members": [{"member": "nothing", "note": "A film that we count as having left this phase is 0.17 J/m² lower in r²SCAN+rVV10. Its faces have over 11 μC/cm² of uncancelled charge. Any faces with which it leaves its phase are passed over, so its faces needn't be those that it has at other thicknesses.", "r²SCAN+rVV10": 0.95, "r²SCAN": 0.95, "PBEsol": 0.87, "LDA": 0.87}, {"member": "1 × (F⁻ added on the polarisation's positive face and O replaced by F on its negative one)", "note": "The bare film that its change counts from is only metastable, 0.17 J/m² over one that has left the phase, in r²SCAN+rVV10. Its polar shift is only rough, and can be off by up to 40% of the crystal's. It's taken from its middle cations' bonded anions alone, as the film is too thin or too rearranged for their whole cages.", "r²SCAN+rVV10": 0.94, "r²SCAN": 0.94, "PBEsol": 0.88, "LDA": 0.87}, {"member": "1 × (OH⁻ added on the polarisation's positive face and H⁺ added on its negative one)", "note": "The bare film that its change counts from is only metastable, 0.17 J/m² over one that has left the phase, in r²SCAN+rVV10.", "r²SCAN+rVV10": 0.17, "r²SCAN": 0.16, "PBEsol": 0.17, "LDA": 0.2}], "agreement": {"margin": 0.05, "all methods": {"on_each_member's_sign": {"agree": 3, "disagree": 0}, "on_each_pair's_order": {"agree": 2, "disagree": 0, "too_close_to_tell": 1}}, "r²SCAN against r²SCAN+rVV10": {"on_each_member's_sign": {"agree": 3, "disagree": 0}, "on_each_pair's_order": {"agree": 2, "disagree": 0, "too_close_to_tell": 1}, "mean_difference": -0.00333, "mean_absolute_difference_as_percent_of_the_mean_size": 0.5, "mean_absolute_difference_in_changes_between_members_as_percent_of_their_mean_size": 1.3}, "PBEsol against r²SCAN+rVV10": {"on_each_member's_sign": {"agree": 3, "disagree": 0}, "on_each_pair's_order": {"agree": 2, "disagree": 0, "too_close_to_tell": 1}, "mean_difference": -0.0467, "mean_absolute_difference_as_percent_of_the_mean_size": 6.8, "mean_absolute_difference_in_changes_between_members_as_percent_of_their_mean_size": 10.3}, "LDA against r²SCAN+rVV10": {"on_each_member's_sign": {"agree": 3, "disagree": 0}, "on_each_pair's_order": {"agree": 2, "disagree": 0, "too_close_to_tell": 1}, "mean_difference": -0.04, "mean_absolute_difference_as_percent_of_the_mean_size": 8.7, "mean_absolute_difference_in_changes_between_members_as_percent_of_their_mean_size": 14.1}}}, {"quantity": "the polar shift in the film's middle, as a percentage of the crystal's", "methods_and_checks": [{"for": ["nothing"], "about": "Single points, in VASP unless another code is named, on r²SCAN+rVV10 structures that the learned potential PET-MAD searched, at 0 K with static nuclei. One-shot HSE06 is HSE06's energy and levels on r²SCAN+rVV10's orbitals, without self-consistency. It hasn't been checked against measurements. A search with twice the effort, from another seed, found a lower form, by over 0.02 J/m², in 0 of 40 bare films that keep their phase. The largest gain was 0.00 J/m², or 0% of their mean surface energy. The records give the forms so found, but a film with no such start may have missed as much."}, {"for": ["1 × (F⁻ added on the polarisation's positive face and O replaced by F on its negative one)"], "about": "Single points, in VASP unless another code is named, on r²SCAN+rVV10 structures that the learned potential PET-MAD searched, at 0 K with static nuclei. One-shot HSE06 is HSE06's energy and levels on r²SCAN+rVV10's orbitals, without self-consistency. It hasn't been checked against measurements. A search with twice the effort, from another seed, found a lower form, by over 0.02 J/m², in 3 of 34 films with an ending or moved ions that keep their phase. The largest gain was 0.09 J/m², or 8% of their mean surface energy. The records give the forms so found, but a film with no such start may have missed as much."}, {"for": ["1 × (OH⁻ added on the polarisation's positive face and H⁺ added on its negative one)"], "about": "Single points, in VASP unless another code is named, on r²SCAN+rVV10 structures that the learned potential PET-MAD searched, at 0 K with static nuclei. One-shot HSE06 is HSE06's energy and levels on r²SCAN+rVV10's orbitals, without self-consistency. It hasn't been checked against measurements. A search with twice the effort, from another seed, found a lower form, by over 0.02 J/m², in 3 of 34 films with an ending or moved ions that keep their phase. The largest gain was 0.09 J/m², or 8% of their mean surface energy. The records give the forms so found, but a film with no such start may have missed as much. With hydrogen on the faces, the levels depend on which of several nearly tied arrangements is lowest. In 33 of our first 94 watered films with several forms, those within 0.1 eV of each other differed by over 0.5 eV in the vacuum's step, and by up to 1.9 eV, or 30% of an ionisation energy."}], "members": [{"member": "nothing", "note": "A film that we count as having left this phase is 0.17 J/m² lower in r²SCAN+rVV10. Its faces have over 11 μC/cm² of uncancelled charge. Any faces with which it leaves its phase are passed over, so its faces needn't be those that it has at other thicknesses.", "r²SCAN+rVV10": 67.0}, {"member": "1 × (F⁻ added on the polarisation's positive face and O replaced by F on its negative one)", "note": "The bare film that its change counts from is only metastable, 0.17 J/m² over one that has left the phase, in r²SCAN+rVV10. Its polar shift is only rough, and can be off by up to 40% of the crystal's. It's taken from its middle cations' bonded anions alone, as the film is too thin or too rearranged for their whole cages."}, {"member": "1 × (OH⁻ added on the polarisation's positive face and H⁺ added on its negative one)", "note": "The bare film that its change counts from is only metastable, 0.17 J/m² over one that has left the phase, in r²SCAN+rVV10.", "r²SCAN+rVV10": 128.0}]}]}